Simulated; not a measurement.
{"formula": "Ag", "space_group": "Fm-3m", "property": "dilute substitutional solute", "of": {"solute": "Zr"}, "method": {"name": "r²SCAN supercell, relaxed in a fixed cell and corrected for its strain", "program": "dft", "known_error": "In pure non-magnetic metals, plain r²SCAN missed 22 measured heats of solution by 0.13 eV on average and up to 0.5, 32 changes of volume by 0.6 Å³ and up to 3.8, with transition metals' the worst, and 18 bindings with a vacancy by 0.07 eV and up to 0.2, and all three heats at saturation were 0.3 to 0.7 eV too high."}, "notes": ["One atom of Zr took the place of one of Ag in a supercell of 48 atoms that repeats every 10.1 Å, and the atoms were relaxed in the fixed cell.", "No site between the atoms was calculated. Each relaxation kept its starting symmetry, so a lower form with less would have been missed. Zero-point motion and the entropy of vibrations are left out."], "values": {"replaces": "Ag", "heat_of_solution_from_its_element_eV": 0.43, "heat_of_solution_at_saturation_eV": 0.67, "change_of_volume_Å3_per_solute_atom": 4.9, "strongest_binding_with_a_neighbouring_vacancy_eV": -0.1}, "structure": {"cell": {"a": 4.105}, "sites": [["Ag", "4a", 0, 0, 0]], "relaxed_in": "r²SCAN", "starting_structure": "a measured one from the Crystallography Open Database"}, "ground_state": {"method": "r²SCAN", "program": "dft", "energy_above_hull_meV_per_atom": 0, "magnetic_order": "none"}, "notes_on_the_results": {"notes": ["Its heat of solution is 0.43 eV, counted from ω-Zr (space group P6/mmm, lower in r²SCAN than its usual form). At saturation the heat is 0.67 eV, with a chemical potential, counted from the element at 0 K, of −0.25 eV for Zr, in equilibrium with solid ZrAg from the Materials Project. The higher that is, the less dissolves.", "Relaxing moves the nearest atoms: 12 Ag by 0.02 Å outwards on average. By the cell's stress and the host's bulk modulus, each atom of Zr would swell the crystal by 4.9 Å³, or 28% of a mean atom's volume. The Zr has next to no moment.", "Its binding energy with a vacancy of Ag at 2.90 Å is −0.10 eV, so they repel. There the Zr moves 0.12 Å towards the empty site. That is counted from the solute and the vacancy in cells of their own, with every cell corrected for its strain."]}, "run_times": {"this_property": ["Choice of a supercell: 3 s on 16 vCPUs (AMD EPYC).", "r²SCAN single point, 3 runs (1 atom, 8,640 k-points): 38 to 40 s each on 4 vCPUs (AMD EPYC), summing to 2.0 min.", "r²SCAN single point, 7 runs: from 77 s (47 atoms, 3×3×3 k-mesh, spin-polarised) to 4.7 min (47 atoms, 180 k-points) on 16 vCPUs (AMD EPYC), summing to 17 min.", "r²SCAN relaxation in a fixed cell, 6 runs (3×3×3 k-mesh): from 33 s (48 atoms, 3 steps) to 91 s (47 atoms, 4 steps) on 16 vCPUs (AMD EPYC), summing to 6.0 min.", "Together these used 6.3 vCPU-hours.", "Its runs, timed or not, include those on the perfect crystal, but not any shared ones behind its elements' energies and its competing phases."]}}